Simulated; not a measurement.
{"formula": "C7H9N", "space_group": "Fdd2", "property": "lattice thermal conductivity", "of": {"temperature_K": 300}, "method": {"name": "the phonons' Boltzmann equation by relaxation times, with three-phonon and isotope scattering, and wave-like tunnelling between branches, on forces from r²SCAN+rVV10", "program": "The DFT code and phono3py 4.13, with our own scripts for the force constants", "known_error": "In our tests near 300 K, some in PBEsol, crystals that were too anharmonic for this method or had imaginary modes came out at 0.3 to 4 times the measured value."}, "notes": ["Hydrogen's zero-point motion is large, and its effect on the force constants is left out. An element's sites are numbered in the order in which the structure lists them.", "Wavevectors q are in the reciprocal axes of the conventional cell.", "The remaining notes are on the crystal's structure and ground state.", "In a crystal of molecules, the gap in r²SCAN+rVV10 was typically 35 to 45% narrower than by G₀W₀ in our tests."], "caution": "Some of these results are doubtful; see the notes after them.", "structure": {"cell": {"a": 13.557, "b": 14.45, "c": 6.193}, "sites": [["C", "8a", 0, 0, 0], ["C", "16b", 0.0206, 0.0805, 0.886], ["C", "16b", 0.0196, 0.078, 0.6609], ["C", "16b", 0.039, 0.1622, 0.5267], ["H", "8a", 0, 0, 0.1756], ["H", "16b", 0.0376, 0.1445, 0.9695], ["H", "16b", 0.0306, 0.3108, -0.0367], ["H", "16b", 0.0852, 0.1446, 0.3882], ["H", "16b", 0.0754, 0.2166, 0.6191], ["N", "8a", 0, 0, 0.552]], "relaxed_in": "r²SCAN+rVV10", "starting_structure": "a measured one from the Crystallography Open Database"}, "values": {"conductivity_W_per_m_K": null}, "ground_state": {"method": "r²SCAN+rVV10", "program": "dft", "energy_above_hull_meV_per_atom": 123, "magnetic_order": "none"}, "notes_on_the_results": {"notes": ["The conductivity isn't settled, since the fitted force constants give imaginary phonons, among them one of 19i cm⁻¹ at q = (2/3, 0, 0) (in the Brillouin zone of Fdd2), moving the atoms mostly along b, with 79% of its kinetic energy on C (23% on C2 and 23% on C4) and 12% on N, so the crystal may be unstable at 0 K in this method, though the error from the fit or the k-points can be as large in a soft mode.", "With the imaginary modes simply left out, phono3py gives 3.9 W/(m K) at 300 K, as a mean over directions, with principal values from 3.1 to 4.5. That is by relaxation times and tunnelling, and without four-phonon scattering. It may be far off, and counts as no value. In our test in DFT, five real crystals with modes of up to 110i cm⁻¹ came out at 0.3 to 1.9 times their measured conductivities.", "Its harmonic spectrum, by frozen waves, leaves it unsettled whether any mode is imaginary. The lowest came out at 19i cm⁻¹ at q = (0, 0, 2/5).", "The remaining notes are on the crystal's structure and ground state.", "Its volume ends 6% smaller than in the measured structure from which it began. The calculation leaves out thermal and zero-point expansion."]}, "run_times": {"this_property": ["Drawing of randomly displaced supercells: 5 s on 4 vCPUs (Intel Xeon).", "r²SCAN+rVV10 single point, 74 runs: from 4 s (102 atoms, 2 k-points) to 20 s (170 atoms, 4 k-points) on 16 vCPUs, summing to 12 min.", "r²SCAN DFPT permittivity and Born charges with their ground state (34 atoms, 32 k-points, further k-points of its own for the field's response): 9 s on 16 vCPUs (Intel Xeon).", "phono3py, harmonic phonons, after a fit of force constants to given forces (34 atoms, 180 q-points): 6.0 min on 16 vCPUs (AMD EPYC).", "phono3py, phonon Boltzmann transport by relaxation times with three-phonon scattering, after a fit of force constants to given forces (34 atoms, 180 q-points): 8.2 min on 16 vCPUs (AMD EPYC).", "Together these used 7.0 vCPU-hours."]}}